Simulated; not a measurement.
{"formula": "CaB5O8(OH)·H2O", "space_group": "P2_1/c", "property": "point defect", "of": {"defect": "interstitial B"}, "method": {"name": "r²SCAN+rVV10 supercell at one k-point, searched from several starting structures in PBEsol, corrected for its size, and set against HSE06's band edges", "program": "VASP 6.6.1, with our DFT code for the band edges and the permittivity, and pydefect 0.10.1 for the correction"}, "notes": ["Charges from +3 to −3 were calculated, in a supercell of 228 atoms whose images lie 11.2 Å apart. There, at one mean-value k-point, away from Γ, VASP relaxed 14 defect structures with PBEsol, and then, with r²SCAN+rVV10, the best at each charge that the defect held. A relaxation stops, often at its first step in the second functional, once it is predicted to gain under 4 meV more in the first or 8 meV in the second, and that gain is counted. One that runs out of steps may have up to 50 meV left. The size correction (after Kumagai and Oba) uses a static permittivity of 6.0 to 8.0 by axis.", "Each charge's spin was chosen at a k-point that splits degenerate levels, and in PBEsol unless another came close there, so a higher one may be the true one. Only its likeliest places were calculated, so a lower one may have been missed. Only the nearest neighbours are listed, so longer bonds may be left out.", "The remaining notes are on the crystal's structure and ground state.", "The gap in r²SCAN+rVV10 is typically 20 to 30% too narrow, by our tests."], "caution": "Some of these results are doubtful; see the notes after them.", "structure": {"cell": {"a": 6.511, "b": 19.355, "c": 6.513, "beta": 119.4}, "sites": [["Ca", "4e", 0.1813, 0.1933, 0.0414], ["H", "4e", 0.1213, 0.0391, -0.0542], ["H", "4e", 0.1764, 0.5426, 0.093], ["H", "4e", 0.374, 0.0519, 0.1571], ["B", "4e", 0.0872, 0.155, 0.551], ["B", "4e", 0.2222, 0.6841, 0.3487], ["B", "4e", 0.3229, 0.6716, 0.0417], ["B", "4e", 0.3239, 0.0491, 0.6478], ["B", "4e", 0.4866, 0.6599, 0.7685], ["O", "4e", 0.0099, 0.1912, 0.3204], ["O", "4e", 0.0921, 0.6659, 0.8764], ["O", "4e", 0.1082, 0.0813, 0.5249], ["O", "4e", 0.2149, 0.0718, 0.0677], ["O", "4e", 0.2724, 0.6905, 0.5745], ["O", "4e", 0.3, 0.1884, 0.7257], ["O", "4e", 0.3337, 0.5217, 0.1632], ["O", "4e", 0.3902, 0.6721, 0.282], ["O", "4e", 0.4733, 0.5855, 0.7393], ["O", "4e", 0.5023, 0.6781, 0.9968]], "relaxed_in": "r²SCAN+rVV10", "starting_structure": "a measured one from the Crystallography Open Database"}, "values": {"stable_charges": null, "transition_levels": null, "formation_energy_with_fermi_level_at_valence_band_top_eV": null, "formation_energy_with_fermi_level_in_mid_gap_eV": null}, "ground_state": {"method": "r²SCAN+rVV10", "program": "our DFT code", "energy_above_hull_meV_per_atom": 8, "magnetic_order": "none"}, "notes_on_the_results": {"notes": ["The band edges are HSE06's, by our DFT code, 7.3 eV apart. Aligned by the mean electrostatic potential, HSE06's valence-band top lies 0.82 eV below r²SCAN+rVV10's, and its conduction-band bottom 0.46 eV above r²SCAN+rVV10's, whose gap is 6.04 eV with the supercell's settings. Unless it is said below, a deep level stays put while those edges move, so its depth changes by that edge's shift.", "The defect's levels aren't settled, since at a charge of −3 a run didn't finish or didn't settle.", "The study goes on without counting those runs of the defect, so none of the numbers below is settled. As the Fermi level rises through the gap, the defect's charge goes from +3 to +1, then 0, then −1, then −2. (+3/+1) lies 2.43 eV above the valence-band top and 4.89 eV below the conduction-band bottom. It takes more than one electron at once (negative U), and there the charge +2 lies 0.72 eV higher. (+1/0) lies 3.34 eV above the valence-band top and 3.99 eV below the conduction-band bottom. (0/−1) lies 5.55 eV above the valence-band top and 1.77 eV below the conduction-band bottom. (−1/−2) lies 6.34 eV above the valence-band top and 0.98 eV below the conduction-band bottom.", "At a charge of +3, it has 4 O at 1.37 to 1.66 Å, and 3 H atoms have moved 1.0 to 1.2 Å off their sites. At a charge of +1, it has 1 H at 1.17 Å and 2 O at 1.35 to 1.41 Å, and one H atom has moved 2.0 Å off its site. At a charge of 0, with one unpaired electron and 61% of the atoms' spin on two B, it has 1 H at 1.18 Å, and 3 H atoms have moved 1.8 to 2.0 Å off their sites. At a charge of −1, it has 1 H at 1.18 Å, 1 O at 1.44 Å and 1 B at 1.72 Å, and one H atom has moved 1.5 Å towards it. At a charge of −2, with one unpaired electron and 67% of the atoms' spin on one B, it has 1 H at 1.20 Å and 1 B at 1.69 Å, and one H atom has moved 1.5 Å towards it.", "Formation energy, not settled: 5.50 eV with the Fermi level in mid-gap (−2.71 eV at the valence-band top and 2.74 eV at the conduction-band bottom), under the conditions of growth that favour the defect most, with a chemical potential, counted from the element at 0 K, of −3.77 eV for B, in equilibrium with H₂ gas at 1000 K and 1 bar, solid CaB₄O₇ from the Materials Project and solid CaB₃O₄(OH)₃ from the Materials Project. Under the conditions that favour it least, it costs 1.13 eV more. Where the energy is below zero, the defect would form until it had moved the Fermi level. These energies put the crystal 8 meV per atom above its competing phases of other formulas, which is within the functional's error, so it is taken as level with them, which narrows the chemical potentials' range or fixes them.", "At a charge of +1 the defect can capture an electron from the conduction-band bottom, which frees 3.99 eV. Its luminescence isn't settled, since its levels aren't, so these numbers are only for information. The atoms then rearrange, by 11.9 amu^½ Å in mass-weighted distance, and give 3.66 eV to phonons, so the emission peaks at 0.33 eV. Of that relaxation, 0.24 eV is the correction for the cell's size, mostly for the ions' polarisation beyond it. The motion and its forces are only those within the cell. An atom moves by 1.5 Å or more, so that distance is too long if a like site lies nearer. By the forces that set off that motion, the phonons' mean energy is 35 meV, and so the Huang–Rhys factor is 104. That makes the band 0.84 eV wide at half its height in the cold, and 1.10 eV at 300 K. The two states' parabolas cross 0.01 eV up, which is the classical barrier to capture without light. Any error in HSE06's gap passes into these energies.", "At a charge of −3 at least one starting structure didn't settle, or rearranged the whole cell, and is left out."], "on_the_method": {"known_error": "This sort of defect wasn't checked systematically, but donors' levels deeper than 0.1 eV were 0.4 eV from measured ones on average, and anion vacancies' 0.6 eV; formation energies were 0.5 eV off for Schottky and Frenkel pairs, nearly all in halides, and a like calculation of neutral oxygen vacancies was 0.8 eV off."}}, "run_times": {"this_property": ["Our DFT code, r²SCAN single point, 2 runs (76 atoms): 13 s (12 k-points) and 36 s (72 k-points) on 16 vCPUs (AMD EPYC).", "Our DFT code, r²SCAN single point with band energies, 4 runs (76 atoms): from 15 s (12 k-points, bands at 10 k-points) to 41 s (12 k-points, bands at 54 k-points) on 16 vCPUs (AMD EPYC), summing to 97 s.", "Our DFT code, HSE06 single point with band energies (76 atoms, 9 k-points, bands at 1 k-point): 2.4 min on 32 vCPUs (AMD EPYC).", "Our DFT code, r²SCAN DFPT Γ-point phonons, permittivity and Born charges with their ground state (76 atoms, 12 k-points, further k-points of its own for the field's response): 4.3 min on 16 vCPUs (AMD EPYC).", "pydefect, finite-size charge corrections, 23 runs: 2 to 5 s each on 4 vCPUs, summing to 76 s.", "Its runs, timed or not, include those on the perfect crystal, and any on an element, but not those behind its hull of competing phases."]}}